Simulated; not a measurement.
{"formula": "TlMn(BO3)2", "space_group": "P-1", "property": "effective masses", "method": {"name": "r²SCAN+U without spin–orbit coupling or phonons, as the bare bands' conductivity masses, averaged over each edge's carriers at 300 K", "program": "The DFT code and BoltzTraP2 26.3.1"}, "notes": ["A carrier's mass is the harmonic mean over directions.", "The distance to the next band is the least at one k-point, among the states within 0.1 eV of the edge.", "The moments are held in their order, which a real crystal may have lost at 300 K. Another order, even of nearly the same energy, can halve or double a heavy mass.", "These masses can depend strongly on the U, and with the same U two codes differed by a quarter in one of our tests. Real carriers in such a crystal may hop as small polarons, which are left out.", "The remaining notes are on the crystal's structure and ground state.", "In our tests on oxides, the gap in r²SCAN with a U missed measured ones by 0.5 eV on average, and was about as often too wide as too narrow.", "r²SCAN+U can choose the wrong magnetic order, or give one to a crystal that really has none."], "caution": "Some of these results are doubtful; see the notes after them.", "values": {"electron_mass_mₑ": 3.9, "electron_masses_by_direction_mₑ": {"at 17° from the normal to the ab plane": 1.9, "at 18° from a": 5.2, "at 14° from the normal to the ac plane": 26}, "electron_density_of_states_mass_mₑ": 6.3, "effective_density_of_conduction_states_at_300_K_per_cm3": 4e+20, "distance_to_the_next_conduction_band_of_its_spin_eV": 0.79, "hole_mass_mₑ": 4.1, "hole_masses_by_direction_mₑ": {"at 20° from [1−11]": 3.1, "at 10° from [1−1−1]": 3.8, "at 22° from [11−1]": 7.1}, "hole_density_of_states_mass_mₑ": 5.7, "effective_density_of_valence_states_at_300_K_per_cm3": 3.4e+20, "distance_to_the_next_valence_band_of_its_spin_eV": 0.76}, "structure": {"cell": {"a": 4.701, "b": 4.816, "c": 5.767, "alpha": 68.29, "beta": 66.15, "gamma": 62.52}, "sites": [["Tl", "1a", 0, 0, 0], ["Mn", "1h", 0.5, 0.5, 0.5], ["B", "2i", 0.2249, 0.2568, 0.2702], ["O", "2i", 0.0696, 0.4801, 0.7262], ["O", "2i", 0.2569, 0.9677, 0.2516], ["O", "2i", 0.4982, 0.7154, 0.7263]], "relaxed_in": "r²SCAN+U (U = 1.7 eV on Mn)", "starting_structure": "a calculated one from the Alexandria database"}, "ground_state": {"method": "r²SCAN+U", "program": "dft", "energy_above_hull_meV_per_atom": 19, "magnetic_order": "antiferromagnetic"}, "notes_on_the_results": {"notes": ["The gap of these bands, 1.61 eV, is well under HSE06's, 3.03, but HSE06 can overstate the gaps of such compounds, so either may be the nearer.", "The magnetic cell is twice as large as the crystal's primitive cell. That folds the bands, so the next band can be the same one, brought from another wavevector."], "on_the_method": {"known_error": "We have no test on magnets or on bands as narrow as its electrons' and holes', whose masses depend strongly on the functional and the U, and whose real carriers often hop as small polarons."}}, "run_times": {"this_property": ["r²SCAN+U single point with band energies, 5 runs (20 atoms, 216 k-points, spin-polarised): from 38 s (bands at 141 k-points) to 2.1 min (bands at 320 k-points) on 16 vCPUs (Intel Xeon), summing to 5.9 min.", "BoltzTraP2, band interpolation and Boltzmann transport (20 atoms, 4 bands, 376 irreducible k-points): 3 s on 4 vCPUs (AMD EPYC).", "Together these used 94 vCPU-minutes."]}}